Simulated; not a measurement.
{"formula": "Mo3Ir", "space_group": "Pm-3n", "property": "surface energy and work function", "of": {"face": "(1 1 1)", "terminations": ["3 Mo, with Ir at 0.72 Å beneath it as cut", "Ir, with 3 Mo at 0.72 Å beneath it as cut"]}, "method": {"name": "r²SCAN on a slab", "program": "dft", "known_error": "In our r²SCAN tests, work functions were 0.2 eV too low on average and up to 0.7 (37 faces of 16 crystals), and five elements' mean surface energies within 21% of measurement; compounds' are untested."}, "notes": ["The surface stress is rough: in our test on one face of a metal, it went from 0.8 to 1.9 N/m with the mesh and the thickness.", "The cut breaks 35.1 Mo–Mo (2.48 to 3.04 Å) and 28.1 Mo–Ir (2.78 Å) bonds per nm², for the two new faces together.", "The slab's two sides differ, so its energy and stress are their means, and any pair of numbers is in the order of the terminations.", "The slab is bare and stoichiometric. A learned potential (PET-OMat) chose its cut and starting positions, from which r²SCAN relaxed it, with its middle held. A reconstruction may have been missed, and no other thickness was tried.", "The values leave out spin–orbit coupling."], "structure": {"cell": {"a": 4.967}, "sites": [["Mo", "6c", 0.25, 0, 0.5], ["Ir", "2a", 0, 0, 0]], "relaxed_in": "r²SCAN", "starting_structure": "a calculated one from the Materials Project", "slab": {"atoms": 32, "thickness_A": 11.5, "surface_cell": {"a": 7.02, "b": 7.02, "gamma": 60.0}}}, "values": {"mean_surface_energy_J_per_m2": 3.09, "work_function_eV": [4.29, 4.33], "mean_tensile_surface_stress_averaged_over_directions_N_per_m": 0.8, "outer_atoms_move_out_from_slab_middle_A": [{"Mo": -0.3}, {"Ir": -0.32}]}, "ground_state": {"method": "r²SCAN", "program": "dft", "energy_above_hull_meV_per_atom": 75, "magnetic_order": "none"}, "notes_on_the_results": {"notes": ["Another cut of this face gives 3.05 J/m²."]}, "run_times": {"this_property": ["The learned potential PET-OMat, first guess at the structure, which DFT may not use (8 atoms): 9 s on 4 vCPUs (AMD EPYC).", "The learned potential PET-OMat, screening and relaxations of candidate slabs, 3 runs (at most 112 atoms): from 48 s (1 face) to 99 s (8 faces) on 16 vCPUs, summing to 3.3 min.", "r²SCAN relaxation in a fixed cell, 6 runs (cell with vacuum): from 2.5 min (24 atoms, 48 k-points, 6 steps) to 23 min (64 atoms, 18 k-points, 17 steps) on 16 vCPUs (AMD EPYC), summing to 49 min.", "r²SCAN single point, 8 runs: from 22 s (16 atoms, 836 k-points) to 10 min (64 atoms, 40 k-points, cell with vacuum) on 16 vCPUs (AMD EPYC), summing to 16 min.", "r²SCAN single point, 4 runs: from 24 s (8 atoms, 1,694 k-points) to 94 s (16 atoms, 896 k-points) on 4 vCPUs, summing to 4.0 min.", "Together these used 18 vCPU-hours.", "These runs were for 6 cuts of its faces together."]}}